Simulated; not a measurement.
{"formula": "Hg2CdTe2Se", "space_group": "Cmc2_1", "property": "point defect", "of": {"defect": "Se vacancy"}, "method": {"name": "r²SCAN+rVV10 supercell at one k-point, searched from several starting structures in PBEsol, corrected for its size, and set against HSE06's band edges", "program": "VASP 6.6.1, with our DFT code for the band edges and the permittivity, and pydefect 0.10.1 for the correction", "known_error": "Seven anion vacancies' levels were 0.6 eV from measured ones on average; formation energies were 0.5 eV off for Schottky and Frenkel pairs, nearly all in halides, and a like calculation of neutral oxygen vacancies was 0.8 eV off; those tests had no host whose gap r²SCAN closes."}, "caution": "Some of these results are doubtful; see the notes after them.", "values": {"host_band_gap_eV": 0.48, "stable_charges": [2, 0], "further_charges_may_be_stable": true, "transition_levels": [{"charges": "+2/0", "above_valence_band_eV": 0.18, "below_conduction_band_eV": 0.3}], "formation_energy_with_fermi_level_at_valence_band_top_eV": {"+2": 0.75, "0": 1.11}, "formation_energy_with_fermi_level_in_mid_gap_eV": 1.11, "growth_for_these_energies": {"favours_the_defect": "most", "chemical_potentials_from_elements_at_0_K_eV": {"Se": -0.74}, "in_equilibrium_with": ["the phases into which the crystal would decompose, in its place", "elemental Hg", "solid CdSe from the Materials Project", "solid HgTe from the Materials Project", "solid CdTe from the Materials Project"]}, "opposite_growth": {"chemical_potentials_from_elements_at_0_K_eV": {"Se": -0.18}, "in_equilibrium_with": ["the phases into which the crystal would decompose, in its place", "elemental Te", "solid HgTe from the Materials Project", "solid HgSe from the Materials Project"], "adds_to_formation_energy_eV": 0.56}}, "structure": {"cell": {"a": 13.534, "b": 7.8, "c": 7.412}, "sites": [["Hg", "8b", 0.162, 0.1741, 0], ["Cd", "4a", 0, 0.3512, 0.4734], ["Te", "8b", 0.1625, 0.1696, 0.6183], ["Se", "4a", 0, 0.3384, 0.1166]], "relaxed_in": "r²SCAN+rVV10", "starting_structure": "a calculated one from the Alexandria database"}, "ground_state": {"method": "r²SCAN+rVV10", "program": "our DFT code", "energy_above_hull_meV_per_atom": 36, "magnetic_order": "none"}, "notes_on_the_results": {"notes": ["Charges from +2 to 0 were calculated, in a supercell of 48 atoms whose images lie 10.8 Å apart. There, at one mean-value k-point, away from Γ, VASP relaxed eight defect structures with PBEsol, and then, with r²SCAN+rVV10, the best at each charge that the defect held. A relaxation stops, often at its first step in the second functional, once it is predicted to gain under 4 meV more in the first or 8 meV in the second, and that gain is counted. One that runs out of steps may have up to 50 meV left. The size correction (after Kumagai and Oba) uses a static permittivity taken as 14.9 to 16.5 by axis. In our DFT code's perturbation theory with r²SCAN a polar vibration is too near zero in frequency to fix the permittivity, and that vibration is taken as real and very soft. That functional gives this crystal a direct gap of only 0.08 eV, so the permittivity is a rough one, from a coarse k-mesh that avoids the points of high symmetry.", "Aligned by the mean electrostatic potential, HSE06's valence-band top lies 0.21 eV below r²SCAN+rVV10's, and its conduction-band bottom 0.23 eV above r²SCAN+rVV10's, whose gap is 0.04 eV with the supercell's settings. Since its bands meet or nearly do, r²SCAN+rVV10's edges needn't be the same states as HSE06's, so whatever rests on them is rough. Spin–orbit coupling is left out, and may narrow that gap by up to a few tenths of an eV. Unless it is said below, a deep level stays put while those edges move, so its depth changes by that edge's shift.", "The level (+2/0) takes more than one electron at once, and there the charge +1 lies at most 0.18 eV higher (which is what a free hole adds to the charge of 0), so the size of any negative U isn't known.", "At a charge of +2, its 2 nearest Cd (at first 2.65 Å away) move about 0.7 Å outwards, and its 2 nearest Hg (at first 2.68 Å away) move about 0.65 Å outwards. At a charge of 0, one Hg atom nearby moves 1.8 Å towards the site, and then has 1 Cd at 2.91 Å, 1 Hg at 3.25 Å and 2 Te at 3.41 Å.", "These energies put the crystal 36 meV per atom above its competing phases of other formulas, so it is taken as level with them, which narrows the chemical potentials' range or fixes them.", "No run was made at a negative charge, since the search stops where PBEsol shows no level of the defect's own for more electrons, so such a state isn't ruled out. That near the valence-band top, and at so high a charge, (+2/0) may not lie in the gap at all, given the error of the correction for the cell's size.", "The level (+2/0) lies inside r²SCAN's own valence band, and would leave the gap if it moved with that edge to HSE06's. Only the nearest neighbours are listed, so longer bonds may be left out.", "The remaining notes are on the crystal's structure and ground state.", "The ground state's bands, in r²SCAN+rVV10, touch or overlap only slightly, and that functional can close a real gap."]}, "run_times": {"this_property": ["Our DFT code, r²SCAN single point (12 atoms, 3×3×3 k-mesh): 14 s on 4 vCPUs (AMD EPYC).", "Our DFT code, r²SCAN single point (12 atoms, 240 k-points): 23 s on 16 vCPUs (AMD EPYC).", "Our DFT code, r²SCAN single point with band energies (12 atoms, 120 k-points, bands at 122 k-points): 32 s on 16 vCPUs (AMD EPYC).", "Our DFT code, r²SCAN single point with band energies, 3 runs (12 atoms, bands at 4 k-points): from 28 s (60 k-points) to 39 s (120 k-points) on 4 vCPUs (AMD EPYC), summing to 1.8 min.", "Our DFT code, HSE06 single point (12 atoms, 36 k-points): 2.7 min on 16 vCPUs (AMD EPYC).", "Our DFT code, HSE06 single point with band energies (12 atoms, 36 k-points, bands at 4 k-points): 3.5 min on 16 vCPUs (AMD EPYC).", "Our DFT code, r²SCAN DFPT permittivity and Born charges with their ground state (12 atoms, 3×3×3 k-mesh): 5.9 min on 16 vCPUs (AMD EPYC).", "Our DFT code, r²SCAN DFPT Γ-point phonons with their ground state (12 atoms, 3×3×3 k-mesh): 42 min on 16 vCPUs (AMD EPYC).", "pydefect, finite-size charge corrections, 6 runs: 2 to 3 s each on 4 vCPUs, summing to 14 s.", "Its runs, timed or not, include those on the perfect crystal, and any on an element, but not those behind its hull of competing phases."]}}